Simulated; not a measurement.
{"formula": "KNa2PbF8", "space_group": "P2/m", "property": "effective masses", "method": {"name": "r²SCAN without spin–orbit coupling or phonons, as the bare bands' conductivity masses, averaged over each edge's carriers at 300 K", "program": "The DFT code and BoltzTraP2 26.3.1"}, "notes": ["A carrier's mass is the harmonic mean over directions.", "The distance to the next band is the least at one k-point, among the states within 0.1 eV of the edge.", "The moments are held in their order, which a real crystal may have lost at 300 K. Another order, even of nearly the same energy, can halve or double a heavy mass.", "Values are capped at 50 mₑ. A heavier mass is only rough, and the interpolation's noise can make it far too light.", "The remaining notes are on the crystal's structure and ground state.", "Where the moments lie on non-metals, the gap in r²SCAN can be far narrower than a hybrid functional's.", "r²SCAN can choose the wrong magnetic order, or give one to a crystal that really has none."], "caution": "Some of these results are doubtful; see the notes after them.", "structure": {"cell": {"a": 5.077, "b": 7.682, "c": 4.971, "beta": 90.89}, "sites": [["K", "1a", 0, 0, 0], ["Na", "2l", 0.5, 0.2737, 0.5], ["Pb", "1b", 0, 0.5, 0], ["F", "2m", 0.3126, 0, 0.4472], ["F", "2n", 0.2521, 0.5, 0.3335], ["F", "4o", 0.2236, 0.2981, 0.8458]], "relaxed_in": "r²SCAN", "starting_structure": "a calculated one from the Alexandria database"}, "values": {"electron_mass_mₑ": "over 50", "electron_masses_by_direction_mₑ": {"at 7° from the normal to the ab plane": "over 50", "at 7° from a": "over 50", "along b": "over 50"}, "electron_density_of_states_mass_mₑ": 20, "effective_density_of_conduction_states_at_300_K_per_cm3": 2.3e+21, "distance_to_the_next_conduction_band_of_its_spin_eV": 1.74, "hole_mass_mₑ": "over 50", "hole_masses_by_direction_mₑ": {"at 7° from the normal to the bc plane": "over 50", "along b": "over 50", "at 7° from c": "over 50"}, "hole_density_of_states_mass_mₑ": 24, "effective_density_of_valence_states_at_300_K_per_cm3": 2.9e+21, "distance_to_the_next_valence_band_of_its_spin_eV": 0.16}, "ground_state": {"method": "r²SCAN", "program": "dft", "energy_above_hull_meV_per_atom": 22, "magnetic_order": "antiferromagnetic"}, "notes_on_the_results": {"notes": ["Electrons: 58 mₑ at 7° from the normal to the ab plane, 140 at 7° from a and 55000 along b, with a harmonic mean of 120. Their density-of-states mass, with all bands and valleys, is 20.4 mₑ. At the edge's own wavevector, the next band of its spin lies 2.05 eV higher. Among the states within 0.1 eV of the edge, that vertical distance falls to about 1.74 eV.", "Holes: 58 mₑ at 7° from the normal to the bc plane, 210 along b and 240 at 7° from c, with a harmonic mean of 120. Their density-of-states mass, with all bands and valleys, is 23.7 mₑ. At the edge's own wavevector, the next band of its spin lies 0.18 eV lower. Among the states within 0.1 eV of the edge, that vertical distance falls to about 0.16 eV.", "The gap of these bands, 2.47 eV, is well under HSE06's, 4.43, so their edges may be other states than the real ones, or have other shapes.", "The magnetic cell is twice as large as the crystal's primitive cell. That folds the bands, so the next band can be the same one, brought from another wavevector."], "on_the_method": {"known_error": "We have no test on magnets or on bands as narrow as its electrons' and holes', whose masses depend strongly on the functional, and whose real carriers often hop as small polarons."}}, "run_times": {"this_property": ["r²SCAN single point with band energies, 5 runs (24 atoms, 96 k-points, spin-polarised): from 14 s (bands at 1 k-point) to 1.8 min (bands at 320 k-points) on 16 vCPUs (Intel Xeon), summing to 4.1 min.", "BoltzTraP2, band interpolation and Boltzmann transport (24 atoms, 26 bands, 48 irreducible k-points): 5 s on 4 vCPUs (AMD EPYC).", "Together these used 65 vCPU-minutes."]}}